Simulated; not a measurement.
{"formula": "Cu6GaO8Cl", "space_group": "Fm-3m", "property": "orbital make-up of the electronic states", "method": {"name": "r²SCAN, with Löwdin's projections of the states", "program": "our DFT code", "known_error": "In our tests on 61 crystals, our DFT code and VASP agreed within 0.05 eV on a centre and 1 point on a share nine times in ten, but another choice of orbitals often changes a share by 10 to 60% of itself, and typically moves a centre by 0.1 eV, or by 0.3 for an early metal's d and 0.7 for a metal's p."}, "notes": ["Our DFT code projects the states on free atoms' orbitals, made orthogonal by Löwdin's method, and our own script averages over energy, so counts and shares are approximate.", "A shell's centre is the mean energy of the middle 80% of its filled states, over all its element's atoms, and its marks are the means around their 10% and 90% points. Its count includes its share of the bonds, so a formally empty shell has one too.", "What a shell has below the lowest energy that is counted, as in the 2s bands of N, O and F, is left out, so its count can be short.", "Energies are from the valence-band top, and states are counted down to −12 eV, or −17 for Ga 4s. A shell may have gaps between its marks, so its centre is a mean and needn't be a level. Weight in a distant band can pull a mark far out, and the centre too.", "The shares of the highest filled and the lowest empty state are means over any states that are degenerate with them. Those within 0.3 eV can differ, since a flatter band nearby can outweigh that state.", "The rest of the states lies in shells that aren't named, such as most elements' outer s, or in no orbital, as between the atoms. Most metals' empty p shells aren't projected on, so their neighbours' counts and shares take in part of that weight.", "The remaining notes are on the crystal's structure and ground state.", "r²SCAN can choose the wrong magnetic order, or give one to a crystal that really has none."], "caution": "The crystal's structure or ground state is in some doubt; see the notes after the results.", "structure": {"cell": {"a": 8.971}, "sites": [["Cu", "24d", 0, 0.25, 0.25], ["Ga", "4a", 0, 0, 0], ["Cl", "4b", 0.5, 0.5, 0.5], ["O", "32f", 0.1389, 0.1389, 0.1389]], "relaxed_in": "r²SCAN", "starting_structure": "a calculated one, made by putting other elements into a structure from the Materials Project or the Crystallography Open Database and relaxing it with the learned potential PET-OMat"}, "values": {"filled_shells": {"Cu 3d": {"electrons_per_atom": 9.2, "centre_eV": -2.99, "lower_mark_eV": -5.8, "upper_mark_eV": -1.5}, "Ga 4s": {"electrons_per_atom": 0.6, "centre_eV": -6.32, "lower_mark_eV": -8.0, "upper_mark_eV": -2.7}, "Ga 4p": {"electrons_per_atom": 0.7, "centre_eV": -4.81, "lower_mark_eV": -6.9, "upper_mark_eV": -1.7}, "Cl 3p": {"electrons_per_atom": 5.7, "centre_eV": -2.54, "lower_mark_eV": -3.9, "upper_mark_eV": -1.2}, "O 2p": {"electrons_per_atom": 5.0, "centre_eV": -4.46, "lower_mark_eV": -6.9, "upper_mark_eV": -1.5}}, "shares_within_0.3_eV_of_the_valence_band_top_percent": {"O 2p": 49, "Cu 3d": 43, "Cl 3p": 2, "Ga 4p": 1, "the rest": 6}, "shares_within_0.3_eV_of_the_conduction_band_bottom_percent": {"O 2p": 49, "Cu 3d": 45, "Cl 3p": 1, "the rest": 6}, "shares_of_the_highest_filled_state_percent": {"O 2p": 51, "Cu 3d": 42, "Cl 3p": 1, "Ga 4p": 1, "the rest": 5}, "shares_of_the_lowest_empty_state_percent": {"Cu 3d": 46, "O 2p": 45, "Cl 3p": 2, "Ga 4p": 1, "the rest": 6}}, "ground_state": {"method": "r²SCAN", "program": "our DFT code", "energy_above_hull_meV_per_atom": 0, "magnetic_order": "antiferromagnetic"}, "notes_on_the_results": {"notes": ["The remaining notes are on the crystal's structure and ground state.", "In its magnetic order, a distortion strains the crystal by up to 1.4% and shifts atoms by up to 0.08 Å, which is averaged out in the structure that is given.", "Without a U, the gap in r²SCAN of a compound with moments on an open d shell can be several times too narrow."]}, "run_times": {"this_property": ["Our DFT code, r²SCAN single point with density of states (32 atoms, 6×6×6 k-mesh, 11×11×11 k-mesh for the density of states, spin-polarised): 12 min on 16 vCPUs (Intel Xeon)."]}}